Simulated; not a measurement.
{"formula": "La4FeGa3O12", "space_group": "P-1", "property": "Bader charges", "method": {"name": "r²SCAN+U (U = 2.5 eV on Fe), with Bader's analysis of the density", "program": "our DFT code", "known_error": "In our tests on over 100 crystals, our DFT code's and VASP's mean charges of an element differed by 0.01 e in the median, and by about 0.3 e at most, in perchlorates, where our DFT code's match a calculation with all the electrons."}, "notes": ["A Bader charge is not an oxidation state: in a salt it's usually smaller, and in an alloy it also counts how the atoms share the space.", "Our own script averages the atoms' charges, and gives any maximum of the density on a bond between two like atoms of a non-metal or metalloid to those atoms.", "The remaining notes are on the crystal's structure and ground state.", "In our tests on oxides, the gap in r²SCAN with a U missed measured ones by 0.5 eV on average, and was about as often too wide as too narrow.", "r²SCAN+U can choose the wrong magnetic order, or give one to a crystal that really has none."], "structure": {"cell": {"a": 5.519, "b": 5.515, "c": 9.541, "alpha": 106.86, "beta": 90.21, "gamma": 119.52}, "sites": [["La", "2i", 0.1193, 0.2448, 0.3759], ["La", "2i", 0.3825, 0.7573, 0.1259], ["Fe", "1a", 0, 0, 0], ["Ga", "1f", 0.5, 0, 0.5], ["Ga", "2i", 0.2488, 0.4986, 0.7489], ["O", "2i", 0.0483, 0.6701, 0.8729], ["O", "2i", 0.1469, 0.2095, 0.8524], ["O", "2i", 0.1056, 0.7917, 0.396], ["O", "2i", 0.3544, 0.7899, 0.6447], ["O", "2i", 0.4005, 0.2115, 0.1054], ["O", "2i", 0.4497, 0.3245, 0.6243]], "relaxed_in": "r²SCAN+U (U = 2.5 eV on Fe)", "starting_structure": "a calculated one from the Materials Project"}, "values": {"mean_charges_e": {"La": 2.15, "Fe": 1.91, "Ga": 2.0, "O": -1.38}, "mean_basin_volumes_Å3": {"La": 17.4, "Fe": 7.2, "Ga": 6.7, "O": 11.8}}, "ground_state": {"method": "r²SCAN+U", "program": "our DFT code", "energy_above_hull_meV_per_atom": 8, "magnetic_order": "antiferromagnetic"}, "run_times": {"this_property": ["Our DFT code, r²SCAN+U single point with Bader charges (40 atoms, 84 k-points, spin-polarised): 1.9 min on 16 vCPUs (AMD EPYC)."]}}